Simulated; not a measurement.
{"formula": "Be2As2O7", "space_group": "C2/c", "property": "band gap", "method": {"name": "HSE06, without phonons or spin–orbit coupling, but for the values that name the coupling", "program": "dft", "known_error": "In our tests on crystals other than halides to which it gave 4 to 6 eV, HSE06 missed 14 measured band gaps by 0.4 eV on average, nearly always too narrow, and 28 edges of absorption by as much, either way."}, "notes": ["HSE06's band edges were sought on its k-mesh, at points where the ground state's bands lie at or near their edges, and where its own levels pointed to a narrower gap. So a place that symmetry doesn't fix is usually taken from those bands, and is only rough.", "Coordinates of k are in the reciprocal axes of the conventional cell."], "values": {"band_gap_eV": 5.88, "gap_type": "indirect", "valence_top_at": "near k = (0, 1, 0.33)", "conduction_bottom_at": "Γ", "least_direct_gap_eV": 5.92, "least_direct_gap_at": "Γ", "band_gap_with_spin_orbit_eV": 5.88}, "structure": {"cell": {"a": 7.019, "b": 7.908, "c": 9.22, "beta": 110.36}, "sites": [["Be", "8f", 0.1344, 0.144, 0.439], ["As", "8f", 0.2322, 0.195, 0.7937], ["O", "4e", 0, 0.6999, 0.25], ["O", "8f", 0.0983, 0.177, 0.0864], ["O", "8f", 0.2181, 0.0066, 0.8643], ["O", "8f", 0.2238, 0.3194, 0.3764]], "relaxed_in": "r²SCAN", "starting_structure": "a calculated one from the Alexandria database"}, "ground_state": {"method": "r²SCAN", "program": "dft", "energy_above_hull_meV_per_atom": 41, "band_gap_eV": 4.58, "magnetic_order": "none"}, "notes_on_the_results": {"notes": ["Spin–orbit coupling doesn't change the gap in r²SCAN on this structure, and so is taken not to change HSE06's."]}, "run_times": {"this_property": ["HSE06 single point with band energies (22 atoms, 30 k-points, bands at 6 k-points): 24 s on 16 vCPUs (Intel Xeon).", "r²SCAN+SOC single point with band energies (22 atoms, 45 k-points, with a search for the band edges over many further k-points): 23 s on 16 vCPUs (Intel Xeon).", "Together these used 13 vCPU-minutes.", "Of these, the runs added for a study of the band edges with spin–orbit coupling (methods run: r²SCAN+SOC) used 6.1 vCPU-minutes.", "A calculation may also rest on runs that weren't added for it."]}}